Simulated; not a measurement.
{"formula": "CuSCN", "space_group": "P6_3mc", "property": "second-order optical susceptibility", "method": {"name": "r²SCAN perturbation theory to third order, for the electrons at low frequency with the ions held", "program": "The DFT code, with our own scripts for the figures over directions", "known_error": "In our tests on 17 crystals with gaps over 1.5 eV in r²SCAN, a main entry was typically 15% from the one measured with infrared light and at worst 3 times it, in NaNO₂, and small entries were far rougher."}, "notes": ["The response has local fields but no excitons, and keeps r²SCAN's own gap, which is about 2.2 eV on its k-mesh, though a mesh can miss the band edges.", "d is half of χ⁽²⁾, in Voigt's notation with x along a and z along c. Symmetry, and Kleinman's at low frequency, gives the entries that aren't listed, and all change sign in the inverted crystal.", "A powder's d is Kurtz and Perry's root mean square over orientations, which ignores phase matching. The largest d is a size, without its sign.", "The remaining notes are on the crystal's structure and ground state.", "r²SCAN puts Cu's and Ag's filled d levels too high, so such a compound's gap is typically 0.6 to 1.1 eV too narrow, and can close."], "values": {"powder_d_pm_per_V": 15.4, "largest_d_with_pump_and_harmonic_polarised_alike_pm_per_V": 37.7, "light_polarised_for_that_d": "along c", "d_pm_per_V": {"d33": -37.7, "d31": 6.5}, "refractive_indices_for_light_polarised": {"across c": 1.938, "along c": 2.5}, "miller_ratio_pm_per_V": 0.333}, "structure": {"cell": {"a": 3.789, "c": 10.915}, "sites": [["Cu", "2b", "1/3", "2/3", 0], ["C", "2b", "1/3", "2/3", 0.2793], ["N", "2b", "1/3", "2/3", 0.1726], ["S", "2b", "1/3", "2/3", 0.4315]], "relaxed_in": "r²SCAN", "starting_structure": "a calculated one from the Materials Project"}, "ground_state": {"method": "r²SCAN", "program": "dft", "energy_above_hull_meV_per_atom": 286, "magnetic_order": "none"}, "notes_on_the_results": {"notes": ["Miller's ratio is the powder's d over the cube of the mean linear susceptibility. The run bounds its own numerical error at 0.05 pm/V in an entry of d.", "The CN groups are held in one orientation here. In a real crystal such groups often turn or are disordered, which can average their share of the effect away. Copper's filled 3d levels lie too high in r²SCAN, which often makes the gap far too narrow, so the electrons' response may be several times too large."]}, "run_times": {"this_property": ["r²SCAN DFPT Raman tensors and χ⁽²⁾ with their ground state (8 atoms, 108 k-points, 192-point k-mesh for the density and further k-points of its own for the field's response): 35 s on 16 vCPUs (AMD EPYC)."]}}